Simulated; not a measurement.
{"formula": "Zn2Co3O8", "space_group": "P-1", "property": "magnetic ordering temperature, exchange couplings and magnons", "method": {"name": "r²SCAN+U (U = 2.3 eV on Co) fit to collinear orders' energies, with a classical Monte Carlo", "program": "The DFT code and UppASD 6.0.2", "known_error": "On oxides and fluorides with a U it was mostly too low, and came within a quarter of the measured ordering temperature for 7 of 9 in our first test but only 1 of 11 in a second, where it gave 0.1 to 2 times the measured one, and it was far too high for a ferromagnetic iodide."}, "notes": ["The couplings are from the energies of collinear orders, with the relaxed crystal held. 24 runs were made, in cells of up to 52 atoms. The k-meshes have 16 to 40 points.", "The magnons are from linear spin-wave theory without anisotropy.", "The Curie–Weiss temperature is much rougher than an ordering temperature, and can have the wrong sign where couplings compete.", "A coupling's neighbours are the number of such pairs that an atom of its first site has, on average.", "With the same couplings, quantum spins S would have mean-field and Curie–Weiss temperatures (S + 1)/S times as large as these classical ones.", "With a U the couplings and magnons may still be too strong. Classical spins order too low, which can hide that in the temperature.", "An element's sites are numbered as they come in the structure.", "The remaining notes are on the crystal's structure and ground state.", "In our tests on oxides, the gap in r²SCAN with a U missed measured ones by 0.5 eV on average, and was about as often too wide as too narrow.", "r²SCAN+U can choose the wrong magnetic order, or give one to a crystal that really has none.", "With a U, an order of the d orbitals can distort a crystal far more than it really does."], "caution": "Some of these results are doubtful; see the notes after them.", "structure": {"cell": {"a": 4.837, "b": 5.535, "c": 5.595, "alpha": 60.89, "beta": 89.37, "gamma": 78}, "sites": [["Zn", "2i", 0.1163, 0.5798, 0.705], ["Co", "1a", 0, 0, 0], ["Co", "2i", 0.4946, 0.999, 0.2539], ["O", "2i", 0.1271, 0.2226, 0.6646], ["O", "2i", 0.1298, 0.2249, 0.1171], ["O", "2i", 0.3814, 0.797, 0.0938], ["O", "2i", 0.4095, 0.7898, 0.5938]], "relaxed_in": "r²SCAN+U (U = 2.3 eV on Co)", "starting_structure": "a calculated one from the Materials Project"}, "values": {"neel_temperature_K": 13, "mean_field_temperature_K": 24, "curie_weiss_temperature_K": -11, "model_keeps_the_order": true, "magnon_bandwidth_meV": 21, "fastest_magnon_speed_km_per_s": 4.3, "slowest_magnon_speed_km_per_s": 1.2, "mean_spins_with_what_they_induce_μB": {"Co1": 1.0, "Co2": 1.0}, "chief_couplings": [{"pair": "Co2–Co2", "distance_Å": 2.76, "neighbours": 1, "spins": "parallel", "J_meV": -1.99}, {"pair": "Co2–Co2", "distance_Å": 2.84, "neighbours": 1, "spins": "opposed", "J_meV": -0.76}, {"pair": "Co2–Co2", "distance_Å": 5.5, "neighbours": 1, "spins": "opposed", "J_meV": -2.39}, {"pair": "Co1–Co2", "distance_Å": 2.79, "neighbours": 2, "spins": "parallel", "J_meV": 1.7}, {"pair": "Co1–Co2", "distance_Å": 2.81, "neighbours": 2, "spins": "opposed", "J_meV": -1.45}, {"pair": "Co1–Co2", "distance_Å": 4.79, "neighbours": 2, "spins": "opposed", "J_meV": -0.19}, {"pair": "Co1–Co2", "distance_Å": 4.86, "neighbours": 2, "spins": "parallel", "J_meV": 0.57}, {"pair": "Co1–Co2", "distance_Å": 5.11, "neighbours": 2, "spins": "opposed", "J_meV": -0.63}, {"pair": "Co1–Co1", "distance_Å": 4.84, "neighbours": 2, "spins": "opposed", "J_meV": 0.96}]}, "ground_state": {"method": "r²SCAN+U", "program": "dft", "energy_above_hull_meV_per_atom": 148, "magnetic_order": "antiferromagnetic"}, "notes_on_the_results": {"notes": ["They are fitted to E = −Σ J e·e over pairs of unit vectors, so a positive J favours parallel spins. There are 16 couplings, out to 5.6 Å, which take in those of longer bonds. Of the couplings, 7 are too small to tell from none, and taken as none. The fit has no separate term for 2 bonds within that reach, the shortest at 5.60 Å, so their couplings are either missing or taken in by others. The fit misses the energies by 0.23 meV per spin, where those energies span 6.5 meV per spin. So large a misfit could hide weak couplings that matter, so the results are rough.", "All of one atom's couplings add up to: Co1 +7.16, Co2 +5.69 meV. In such a sum each counts as positive where it favours this order. In the model, parallel spins lie 4.5 meV per spin above this order, with the structure held.", "In the model this order is stable against every small turn, so no spiral, canting or other order lies lower.", "The remaining notes are on the crystal's structure and ground state.", "The crystal's relaxation began in space group C2/m with 13 atoms in the primitive cell, and didn't keep that symmetry.", "Another structure of this formula, one from the Materials Project in space group P6_3mc, lies 35 meV per atom below the crystal."]}, "run_times": {"this_property": ["r²SCAN+U single point, 24 runs (spin-polarised): from 9 s to 33 s (both of those: 26 atoms, 40 k-points) on 16 vCPUs, summing to 8.7 min.", "UppASD, classical Heisenberg Monte Carlo temperature scan with the model's ground state and spin waves (6 spins and 28 couplings per cell, supercells of some thousands of spins): 23 s on 16 vCPUs (AMD EPYC).", "Together these used 2.4 vCPU-hours."]}}